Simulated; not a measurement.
{"formula": "YScAl", "space_group": "Cmcm", "property": "plasma frequency and Fermi velocity", "method": {"name": "r²SCAN", "program": "The DFT code and BoltzTraP2 26.3.1", "known_error": "In our tests on 28 metals, its plasma frequencies missed the measured ones by 13% in the median and were mostly too high, most of all in the magnets Fe and FeSn, at 1.7 and 2.6 times the measured."}, "notes": ["BoltzTraP2 interpolated the bands from 268 irreducible k-points. The sums over the Fermi surface are at 300 K, without spin–orbit coupling. The plasma frequency is Drude's, unscreened. All electrons are taken to have one mean free path λ, which isn't calculated. Correlations that make electrons heavier are left out."], "values": {"plasma_frequency_eV": 3.27, "rms_fermi_velocity_1e5_m_per_s": 3.54, "resistivity_times_mean_free_path_1e-16_ohm_m2": 16.8, "lowest_plasma_frequency_eV": 2.2, "highest_plasma_frequency_eV": 3.94, "resistivity_times_mean_free_path_along_best_axis_1e-16_ohm_m2": 11.7, "resistivity_times_mean_free_path_along_worst_axis_1e-16_ohm_m2": 37.6}, "structure": {"cell": {"a": 3.611, "b": 15.697, "c": 5.09}, "sites": [["Y", "4c", 0, 0.0774, 0.25], ["Sc", "4c", 0, 0.7665, 0.25], ["Al", "4c", 0, 0.41, 0.25]], "relaxed_in": "r²SCAN", "starting_structure": "a calculated one from the Alexandria database"}, "ground_state": {"method": "r²SCAN", "program": "dft", "energy_above_hull_meV_per_atom": 37, "magnetic_order": "none"}, "notes_on_the_results": {"notes": ["The plasma frequency is 3.94 eV along c, 3.41 along a and 2.20 along b, with a root mean square of 3.27. On their own k-mesh, these sums have 0.78 states per eV and atom at the Fermi level.", "The resistivity times λ is 11.7 × 10⁻¹⁶ Ω m² along c, 15.1 along a and 37.6 along b, with a harmonic mean of 16.8."]}, "run_times": {"this_property": ["r²SCAN single point with band energies (6 atoms, 336 k-points, bands at 108 k-points): 13 s on 4 vCPUs (AMD EPYC).", "r²SCAN single point with band energies, 2 runs (6 atoms, 336 k-points): 7 s (bands at 268 k-points) and 8 s (bands at 320 k-points) on 16 vCPUs (AMD EPYC).", "BoltzTraP2, band interpolation and Boltzmann transport, 2 runs (6 atoms, 6 bands): 3 s (108 irreducible k-points) and 3 s (268 irreducible k-points) on 4 vCPUs (Intel Xeon).", "Together these used 5.3 vCPU-minutes."]}}